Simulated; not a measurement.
{"formula": "Ta2Te3", "space_group": "C2/m", "property": "Bader charges", "method": {"name": "r²SCAN+rVV10, with Bader's analysis of the density", "program": "our DFT code", "known_error": "In our tests on over 100 crystals, our DFT code's and VASP's mean charges of an element differed by 0.01 e in the median, and by about 0.3 e at most, in perchlorates, where our DFT code's match a calculation with all the electrons."}, "notes": ["Sites are numbered by element in the order of the structure's list, and are given only where an element's atoms differ by 0.05 e or more.", "A Bader charge is not an oxidation state: in a salt it's usually smaller, and in an alloy it also counts how the atoms share the space.", "Our own script averages the atoms' charges, and gives any maximum of the density on a bond between two like atoms of a non-metal or metalloid to those atoms.", "Electrons between the atoms, as in an electride, count as an atom's unless the density has a maximum there.", "The values leave out spin–orbit coupling."], "caution": "The crystal's structure or ground state is in some doubt; see the notes after the results.", "values": {"mean_charges_e": {"Ta": 0.98, "Te": -0.65}, "charges_of_unlike_sites_e": {"Ta1": 1.06, "Ta2": 0.89, "Te1": -0.68, "Te2": -0.62, "Te3": -0.66}, "mean_basin_volumes_Å3": {"Ta": 16.2, "Te": 33.3}}, "structure": {"cell": {"a": 14.675, "b": 3.518, "c": 12.292, "beta": 123.48}, "sites": [["Ta", "4i", 0.0835, 0, 0.1448], ["Ta", "4i", 0.2721, 0, 0.6117], ["Te", "4i", 0.0695, 0, 0.3611], ["Te", "4i", 0.3103, 0, 0.2878], ["Te", "4i", 0.3968, 0, 0.0277]], "relaxed_in": "r²SCAN+rVV10", "starting_structure": "a measured one from the Crystallography Open Database"}, "ground_state": {"method": "r²SCAN+rVV10", "program": "our DFT code", "energy_above_hull_meV_per_atom": 0, "magnetic_order": "none"}, "notes_on_the_results": {"notes": ["The remaining notes are on the crystal's structure and ground state.", "Learned potentials relaxed some other structures of this formula and put them higher, and DFT didn't calculate them, so one may still be lower."]}, "run_times": {"this_property": ["Our DFT code, r²SCAN+rVV10 single point with Bader charges (10 atoms, 400 k-points): 11 s on 16 vCPUs (AMD EPYC)."]}}